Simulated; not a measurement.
{"formula": "Zr4Bi2Sb", "space_group": "I-42d", "property": "Bader charges", "method": {"name": "r²SCAN, with Bader's analysis of the density", "program": "our DFT code", "known_error": "In our tests on over 100 crystals, our DFT code's and VASP's mean charges of an element differed by 0.01 e in the median, and by about 0.3 e at most, in perchlorates, where our DFT code's match a calculation with all the electrons."}, "notes": ["A Bader charge is not an oxidation state: in a salt it's usually smaller, and in an alloy it also counts how the atoms share the space.", "Our own script averages the atoms' charges, and gives any maximum of the density on a bond between two like atoms of a non-metal or metalloid to those atoms.", "Electrons between the atoms, as in an electride, count as an atom's unless the density has a maximum there.", "The values leave out spin–orbit coupling."], "values": {"mean_charges_e": {"Zr": 1.11, "Bi": -1.43, "Sb": -1.59}, "mean_basin_volumes_Å3": {"Zr": 17.9, "Bi": 32.7, "Sb": 31.2}}, "structure": {"cell": {"a": 8.752, "c": 8.793}, "sites": [["Zr", "16e", 0.0778, 0.1765, 0.2892], ["Bi", "8d", 0.3805, 0.25, 0.125], ["Sb", "4a", 0, 0, 0]], "relaxed_in": "r²SCAN", "starting_structure": "a calculated one from the Alexandria database"}, "ground_state": {"method": "r²SCAN", "program": "our DFT code", "energy_above_hull_meV_per_atom": 50, "magnetic_order": "none"}, "run_times": {"this_property": ["Our DFT code, r²SCAN single point with Bader charges (14 atoms, 256 k-points): 2.0 min on 4 vCPUs (Intel Xeon)."]}}